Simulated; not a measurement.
{"film": "amorphous In–Sn–Zn oxide (In:Sn:Zn = 3:1:2)", "defect": "an oxygen vacancy", "series": "Oxygen vacancies in amorphous In–Sn–Zn oxide (In:Sn:Zn = 3:1:2), from site to site", "method": "Plane-wave PAW DFT in our DFT code, at the one k-point (¼, ¼, ¼) and at the film's own fixed lattice. r²SCAN found the structures, with the middle of a smooth cutoff at 330 eV in the searches and then at 540 eV. HSE06, DD-PBE0 and HISS are single points at those structures, at 510 eV. DD-PBE0 has 1/ε∞ = 0.251 of exact exchange, by the film's calculated ε∞, and HISS is a double range-separated hybrid. An even number of electrons was relaxed without spin, and then tested for a lower magnetic state in r²SCAN, but in the hybrids only at saddles with a narrow gap. \"HSE06, relaxed\" is no single point, but has each structure converged again in HSE06. At each charge DFT relaxed starting structures about the site, and for a full shell that stayed there a learned potential proposed more. The lowest form at the site was taken, which needn't be the lowest in the cell. Where hops were searched, it then settled, step by step, into any lower minimum that it reaches with its electrons kept, either over less than 0.2 eV or, if that minimum is no hop away, by a way no higher than its lowest hop. Values are for the settled form unless they say otherwise. A vacancy lies at that O site of the perfect film which is left over when all O are matched to those by the least movement, so it can move while trapped electrons stay on some of the same metals. An ionised one often settles at another site, and its main level then includes that move. Annealing, which wasn't done, would let an ionised one find lower sites and the glass close up further about it, and so raise its levels. Where no other start held two electrons, some moved metals or an O by 1 to 3 Å to make room for them, and how fast such a form arises is unknown. A formation energy has the Fermi level at the conduction edge, counts O from ½O₂ and H from ½H₂ at rest, and has Kumagai and Oba's correction for a charge's images. A level (q/q′) is the Fermi level at which those charges tie. Levels are counted from the same method's conduction edge in the perfect cell, with its atoms at rest, so a negative one is in the gap and a positive one in the band. That edge is at Γ, from a 2×2×2 mesh. Electrons that spread over more than a quarter of the atoms are the band's, and give no value. Atoms' shares and charges, lengths and harmonic wavenumbers are r²SCAN's. A free energy adds the ideal gas and three modes for each atom that comes or goes, and no other change in the film's vibrations or edges. To see whether the glass itself had relaxed, each full shell's form was undone, with any missing O put back in the best of up to 25 holes. A form one hop away wasn't, and may include such a gain. It's the end of one of the lowest few hops, and others may end lower. A metal counts as bonded to O and to H within 2.65 and 2.45 Å for In, 2.6 and 2.35 Å for Sn and 2.5 and 2.25 Å for Zn. A bond to O is broken or made if it passes that by 0.15 Å on both sides. Coordinates are in Å from the O, the vacant site, the H or the middle of two H.", "film's_making": "The film is modelled by 6 cubic and periodic cells of 145 atoms, with no surface and no hydrogen of their own. They're fully oxidised (In at +3, Sn at +4, Zn at +2), so no cation dopes them, and they have no carriers. A learned potential cooled each from a melt, at 30 K/ps from 1,900 to 700 K, at no pressure. Its cations began mixed at random, and cells so small can't show whether they would separate. r²SCAN relaxed the cells to zero pressure, though a cube keeps a shear stress, mostly of 1 to 2 GPa, and aged them: it put a vacancy (neutral, and +2) or a proton at each O, or a hydride beside each metal atom, relaxed, undid that and relaxed again, and kept forms that were over 0.04 eV lower with no O–O or metal–metal bond. A wider search can still find lower ones. A sputtered or ALD film isn't made so, and its structure may differ.", "known_errors": "A random sample of defects was repeated, across some tens of amorphous oxides of In or Sn with various other cations. At the same structures, 34 r²SCAN levels differed in VASP by 0.03 eV, and 70 formation energies by 0.05 (root mean squares; 2 and 4% of the gap). From each method's conduction edge, 136 levels lay on average 0.53 eV higher in r²SCAN than in the RPA with G₀W₀'s edge, and 0.38 higher in HSE06 (20 and 14% of G₀W₀'s gap). DD-PBE0's and HISS's differed from the RPA's by 2 and 4% of it (root mean squares), though their gaps are 19 and 23% wider. None of those was a one-electron level, or that of a hydroxyl's own search. The following tests are of the same methods in amorphous In–Ga–Zn oxides, and not in this film. At 34 sites r²SCAN's search was repeated with twice the effort and another seed. Of their 60 forms, 49 kept their energy within 0.05 eV. Seven came out lower, by up to 0.4 eV (about 30% of r²SCAN's gap), and four higher, by up to 0.75. Forms in five compositions were relaxed again in cells eight times as large, in r²SCAN at the lower cutoff and with no new search. Some bare vacancies then gave their electrons to the band, and fell by 0.4 to 1.5 eV (30% of r²SCAN's gap or more), so the small cell can hold forms that a film wouldn't. They were all three neutral ones whose filled level lay within 0.3 eV of the conduction edge, three of 13 from there to 0.7, and seven of nine at +1 within 0.6, but none of 13 deeper forms. With electrons kept at the defect, 39 levels moved by 0.05 eV (root mean square; 4% of that gap), and 81 formation energies by 0.06, but 20 others, in which more than five atoms move over 0.5 Å, by 0.18 (15%). Where the ionised vacancy barely stays at its site, how far it settles depends on the search. ", "lab_check": "Nothing that this method gives for defects in this film has been checked against measurements. Against six measured amorphous oxides with Sn or Mg, HSE06's gaps were on average 31% too narrow, and HISS's and DD-PBE0's 12 and 15% off (root mean squares). What follows is of the same method in oxides of In, Ga and Zn alone. We found no measured thermodynamic level or formation energy of this defect in an amorphous film, so those and their trends with composition are unchecked. In crystalline ZnO, each method makes the vacancy deep, with no stable +1 charge, as is observed. Its filled level's depth there was 32% (1.0 eV) less than its absorption peak's energy in HSE06, which misses our bar of 0.8 eV, and 9 to 11% less in DD-PBE0 and HISS. With no bar set, 53 neutral vacancies' filled levels in amorphous InGaZnO₄ were compared with the mean optical depths of states in two sorts of transistor, which were put down to vacancies only by comparison with DFT. On average HSE06's were 17 and 31% too shallow, DD-PBE0's 36 and 13% too deep, and HISS's within 15%. HSE06's gap of amorphous InGaZnO₄ is 21% under measured ones, and DD-PBE0's and HISS's are 8 to 9% over.", "cell": {"atoms": "In30 Sn10 Zn20 O85", "side_Å": 12.26, "film's_density_g/cm³": 6.55}, "site": "cell 1, site 71 (InZn2), an O that was chosen at random, apart from its cell's others", "that_O_in_the_perfect_film": {"its_metals_(and_how_many_O_each_has)": "Zn at 1.91 Å (5 O), Zn at 1.94 Å (4 O), In at 2.09 Å (5 O)", "Bader_charge_e": -1.26, "electron's_potential_energy_over_the_mean_at_O_eV": 0.22, "atoms_within_3.5_Å_xyz": "O 0.00 0.00 0.00; Zn -0.81 0.75 1.56; Zn 0.29 -1.89 0.27; In 0.80 1.13 -1.58; O -1.39 0.87 -2.16; In -2.45 -0.62 -1.06; O 2.58 -0.75 -0.86; O -2.68 0.97 0.45; O 0.36 -2.40 -1.74; O 0.71 1.45 2.68; O -2.17 -2.36 0.11; Zn -2.12 2.23 -1.02; O -0.22 -2.67 1.98; O -2.02 -0.55 2.61"}, "cell's_gap_eV": {"r²SCAN": 1.01, "HSE06": 2.08, "DD-PBE0": 2.78, "HISS": 2.98, "HSE06, relaxed": 2.16}, "calculated_static_permittivity_in_the_correction": 14.7, "charges": [{"charge": "+2", "starting_structures": "26, of which 1 went to another place or bonding", "has_settled_at_another_O_site": {"its_metals_(and_how_many_O_each_has)": "Zn at 2.02 Å (4 O), Sn at 2.17 Å (6 O), Zn at 2.18 Å (6 O), Zn at 2.18 Å (5 O), In at 2.20 Å (5 O)", "Bader_charge_e": -1.32, "electron's_potential_energy_over_the_mean_at_O_eV": 0.15}, "from_the_chosen_site_Å": 2.88, "film's_change": {"furthest_move": "O by 2.71 Å", "move_over_0.5_Å": "3 O", "bonds_broken": "1 Sn–O and 2 Zn–O", "bonds_made": "2 In–O and 2 Zn–O"}, "atoms_within_3.5_Å_xyz": "O 0.10 -1.36 1.03; In 0.43 -1.65 -1.37; Zn -2.07 0.62 -0.71; Sn -1.10 -0.12 2.08; O -1.53 -0.97 -1.61; Zn 1.98 -0.54 1.30; Zn 0.65 1.44 -1.91; O -1.90 1.46 1.11; O 2.47 -0.97 -0.54; O 0.69 0.83 2.49; O 1.27 -0.12 -2.64; O 0.99 2.78 -0.63; O -1.24 1.99 -2.03; O -2.77 -0.95 1.19", "formation_energy_eV": {"r²SCAN": 2.0, "HSE06": 2.17, "DD-PBE0": 2.8, "HISS": 3.35, "HSE06, relaxed": 2.24}, "of_which_the_images'_correction_in_r²SCAN_eV": 0.4, "formation_energy_at_the_chosen_site,_before_it_settles_eV": {"r²SCAN": 2.41, "HSE06": 2.64, "DD-PBE0": 3.27, "HISS": 3.79, "HSE06, relaxed": 2.7}}, {"charge": "+1", "starting_structures": "4, of which 3 gave electrons to the conduction band", "trapped_electrons": {"of_the_highest_filled_level": "In with 4 O has 27% (and gains 0.44 e), Zn with 4 O has 7% (and gains 0.12 e)", "closest_of_those_metals": "In–Zn at 3.41 Å, against 3.55 in the perfect film"}, "film's_change": {"furthest_move": "O by 0.95 Å", "move_over_0.5_Å": "1 O", "bonds_broken": "1 In–O", "bonds_made": "1 In–O"}, "trapped_electrons'_Kohn–Sham_level_eV": {"r²SCAN": -0.39, "HSE06": -0.88, "DD-PBE0": -1.53, "HISS": -1.39, "HSE06, relaxed": -0.89}, "formation_energy_eV": {"r²SCAN": 3.5, "HSE06": 3.63, "DD-PBE0": 3.96, "HISS": 4.54, "HSE06, relaxed": 3.66}, "of_which_the_images'_correction_in_r²SCAN_eV": 0.12}, {"charge": "0", "starting_structures": "34, of which 9 gave electrons to the conduction band", "trapped_electrons": {"of_the_highest_filled_level": "In with 4 O has 22% (and gains 0.80 e), Zn with 4 O has 12% (and gains 0.25 e)", "closest_of_those_metals": "In–Zn at 2.82 Å, against 3.55 in the perfect film"}, "film's_change": {"furthest_move": "O by 0.87 Å", "move_over_0.5_Å": "1 O and 1 In", "bonds_broken": "1 In–O", "bonds_made": "1 In–O"}, "atoms_within_3.5_Å_xyz": "In 0.90 1.31 -0.77; Zn -0.80 0.86 1.44; Zn 0.12 -2.17 0.25; O -1.16 0.81 -2.19; O 2.48 -0.72 -0.72; O -2.55 0.93 0.36; In -2.52 -0.59 -1.20; O 0.31 -2.38 -1.69; O 0.70 1.40 2.64; O -2.07 -2.29 0.08; Zn -1.99 2.23 -1.14; O -1.98 -0.51 2.55; O -0.21 -2.59 2.04", "trapped_electrons'_Kohn–Sham_level_eV": {"r²SCAN": -0.49, "HSE06": -1.09, "DD-PBE0": -1.75, "HISS": -1.59, "HSE06, relaxed": -1.25}, "formation_energy_eV": {"r²SCAN": 3.33, "HSE06": 3.19, "DD-PBE0": 3.21, "HISS": 3.73, "HSE06, relaxed": 3.17}}], "level_(+2/0)_from_the_conduction_edge_eV": {"r²SCAN": 0.66, "HSE06": 0.51, "DD-PBE0": 0.21, "HISS": 0.19, "HSE06, relaxed": 0.46}, "stable_charge_at_the_conduction_edge,_before_any_hop": {"r²SCAN": "+2", "HSE06": "+2", "DD-PBE0": "+2", "HISS": "+2", "HSE06, relaxed": "+2"}, "those_methods_agree_on_it": true, "levels_with_every_charge_at_the_chosen_site_eV": {"(+2/0)": {"r²SCAN": 0.46, "HSE06": 0.27, "DD-PBE0": -0.03, "HISS": -0.03, "HSE06, relaxed": 0.24}, "(+2/+1)": {"r²SCAN": 1.09, "HSE06": 0.99, "DD-PBE0": 0.69, "HISS": 0.74, "HSE06, relaxed": 0.96}, "(+1/0)": {"r²SCAN": -0.17, "HSE06": -0.44, "DD-PBE0": -0.75, "HISS": -0.8, "HSE06, relaxed": -0.49}}, "correlation_energy_U_there,_the_second_electron's_level_less_the_first's_eV": {"r²SCAN": -1.26, "HSE06": -1.42, "DD-PBE0": -1.44, "HISS": -1.55, "HSE06, relaxed": -1.45}, "notes": ["At charge +1, in r²SCAN, the highest filled level lies over the conduction edge or within 0.6 eV of it, so in a larger cell the band may take its electrons."], "note_on_the_runs": "A run of rough relaxations has up to four, with the time of all and the steps of the longest.", "run_times": ["rough r²SCAN relaxations of a search, in our DFT code, 43 runs (144 to 145 atoms): 50 to 2,340 s each on 4 vCPUs (AMD EPYC, Intel Xeon).", "relaxations with a learned potential, and not DFT, 2 runs (144 atoms): 5 to 7 s each on one shared H100.", "r²SCAN relaxation and single point, in our DFT code, 5 runs (144 to 145 atoms): 143 to 431 s each on 8 vCPUs (AMD EPYC, Intel Xeon).", "single points in HSE06, DD-PBE0, HISS, with the search for lower states, in our DFT code, 5 runs (144 to 145 atoms): 36 to 112 s each on one H100.", "HSE06 relaxation and single point, in our DFT code, 5 runs (144 to 145 atoms): 23 to 60 s each on one H100.", "the molecule O₂ in each method, in our DFT code (2 atoms): 559 s on 8 vCPUs (Intel Xeon).", "r²SCAN force constants by finite differences, in our DFT code (145 atoms): 136 s on 8 vCPUs (AMD EPYC).", "single points in r²SCAN, HSE06, DD-PBE0, HISS, with the search for lower states, in our DFT code (145 atoms): 95 s on one H100.", "single points in HSE06, with the search for lower states, in our DFT code (145 atoms): 32 s on one H100."]}